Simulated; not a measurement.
{"formula": "FeNi15Sb4", "space_group": "P4/mmm", "property": "relaxed structure and formation energy", "method": {"name": "r²SCAN", "program": "dft", "known_error": "On magnetic metals in our tests, it missed measured formation enthalpies by 0.08 eV per atom and volumes by 2% on average. Its competing phases and elements may have used any of our builds. Put on one zero, their energies agreed within 0.13 meV per atom in nine of ten, but about one magnetic run in fifty ended in another state."}, "notes": ["A learned potential took the relaxation's first steps, and DFT finished it. No distortion of lower symmetry was looked for, except any that an order of spins or orbitals brings, so the crystal may be unstable against one.", "The values with spin–orbit coupling rest on a further run, with no atom moved and the spins started along c. All the others leave it out.", "The hull is built from a list of measured and predicted phases of these elements, in the same method. Most of those were relaxed by a learned potential and then loosely by DFT, which in a few left the potential's cell as it was.", "In our tests the cohesive energies of 22 transition metals missed by 0.4 eV per atom on average, and a compound carries its elements' errors in proportion.", "The states at the Fermi level are averaged over about 0.1 eV.", "A label such as Ni1 counts that element's sites, in the structure's order.", "Our list of phases has no other structure of this formula, so none was compared.", "r²SCAN puts the magnetic metals Cr, Fe and Co too low in energy beside many of their compounds, so one that has been made can seem unstable, most of all where that element is among its competing phases. In our tests, the formation energies of CoSb, Co₂P, Zr₂Co, HfCo₂, FeGe, FeSi and Cr₃Si lay about 0.1 to 0.2 eV per atom above measured ones, but those of Pt's alloys with Cr or Fe (CrPt₃, FePt, FePt₃ and Fe₃Pt) lay about as far below.", "r²SCAN can give a metal moments that are too large, or that the real one lacks, and can choose the wrong order."], "caution": "Some of these results are doubtful; see the notes after them.", "structure": {"cell": {"a": 3.67, "c": 18.18}, "sites": [["Fe", "1a", 0, 0, 0], ["Ni", "1c", 0.5, 0.5, 0], ["Ni", "2e", 0, 0.5, 0.5], ["Ni", "2h", 0.5, 0.5, 0.1953], ["Ni", "2h", 0.5, 0.5, 0.3983], ["Ni", "4i", 0, 0.5, 0.0907], ["Ni", "4i", 0, 0.5, 0.2962], ["Sb", "2g", 0, 0, 0.1929], ["Sb", "2g", 0, 0, 0.3976]], "relaxed_in": "r²SCAN", "before_relaxation": {"source": "a calculated one from the Alexandria database", "space_group": "P4/mmm", "cell": {"a": 3.712, "c": 18.313}, "sites": [["Fe", "1a", 0, 0, 0], ["Ni", "1c", 0.5, 0.5, 0], ["Ni", "2e", 0, 0.5, 0.5], ["Ni", "2h", 0.5, 0.5, 0.1955], ["Ni", "2h", 0.5, 0.5, 0.3982], ["Ni", "4i", 0, 0.5, 0.0906], ["Ni", "4i", 0, 0.5, 0.2959], ["Sb", "2g", 0, 0, 0.1918], ["Sb", "2g", 0, 0, 0.3974]]}}, "values": {"formation_energy_eV_per_atom": -0.088, "energy_above_hull_meV_per_atom": 41, "cohesive_energy_eV_per_atom": 4.32, "band_gap_eV": 0.0, "states_at_fermi_level_per_eV_per_atom": 0.88, "unenhanced_sommerfeld_coefficient_mJ_per_K2_per_mol_of_atoms": 2.08, "density_g_per_cm3": 9.65, "volume_Å3_per_atom": 12.24, "magnetic_order": "ferromagnetic", "kind_of_order_is_decided_in_this_method": false, "net_moment_μB_per_formula_unit": 6.39, "formation_energy_with_spin_orbit_eV_per_atom": -0.085, "band_gap_with_spin_orbit_eV": 0.0, "states_at_fermi_level_with_spin_orbit_per_eV_per_atom": 0.88, "dimensions_of_bonding": 3, "is_polar": false, "nearest_neighbours_Å": {"Fe–Ni": 2.47, "Ni–Ni": 2.47, "Ni–Sb": 2.59}, "neighbours": {"Fe": "12 Ni (8 at 2.47 and 4 at 2.59 Å) [cuboctahedron]", "Ni1": "8 Ni at 2.47 Å and 4 Fe at 2.59 Å [cuboctahedron]", "Ni2, Ni3, Ni4 and Ni6": "8 Ni at 2.59 to 2.64 Å and 4 Sb at 2.59 to 2.63 Å [cuboctahedron]", "Ni5": "2 Fe at 2.47 Å, 8 Ni (2 at 2.47, 4 at 2.59 and 2 at 2.64 Å) and 2 Sb at 2.61 Å [cuboctahedron]", "Sb1 and Sb2": "12 Ni at 2.59 to 2.63 Å [cuboctahedron]"}, "shortest_distances_of_other_pairs_Å": {"Fe–Sb": 3.51, "Fe–Fe": 3.67, "Sb–Sb": 3.67}, "lowest_mixture_of_other_formulas": [{"formula": "FeNi8", "space_group": "I4/mmm", "share_of_atoms": 0.45, "formation_energy_eV_per_atom": -0.06, "structure_is_from": "Alexandria"}, {"formula": "NiSb", "space_group": "P6_3/mmc", "share_of_atoms": 0.4, "formation_energy_eV_per_atom": -0.255, "structure_is_from": "the Materials Project"}, {"formula": "Ni", "share_of_atoms": 0.15}], "energy_above_that_mixture_meV_per_atom": 41}, "notes_on_the_results": {"notes": ["The formation energy is relative to ferromagnetic bcc Fe, ferromagnetic fcc Ni and rhombohedral Sb.", "The relaxed crystal is itself among the listed phases, one from Alexandria.", "The magnetic order is undecided, since the lowest states are too close to rank with confidence."]}, "run_times": {"relaxation_and_ground_state": ["The learned potential PET-OMat, first guess at the structure, which DFT may not use (20 atoms): 11 s on 4 vCPUs (AMD EPYC).", "r²SCAN single point, 8 runs: from 15 s (20 atoms, 36 k-points, spin-polarised) to 2.9 min (20 atoms, 900 k-points, spin-polarised) on 4 vCPUs, summing to 9.8 min.", "r²SCAN single point, 3 runs (spin-polarised): from 63 s (40 atoms, 128 k-points, light settings) to 2.0 min (80 atoms, 64 k-points, light settings) on 16 vCPUs, summing to 4.2 min.", "r²SCAN single point (40 atoms, 128 k-points, spin-polarised, light settings): 4 s on one H100 GPU.", "r²SCAN relaxation (20 atoms, 144 k-points, spin-polarised, 5 steps): 1.9 min on 4 vCPUs (Intel Xeon Platinum 8375C).", "r²SCAN single point with band energies (20 atoms, 900 k-points, bands at 124 k-points, spin-polarised): 3.0 min on 4 vCPUs (AMD EPYC 9R45).", "r²SCAN single point with density of states (20 atoms, 98 k-points, 784-point k-mesh for the density of states, spin-polarised): 5 s on one H100 GPU.", "r²SCAN+SOC single point with density of states (20 atoms, 98 k-points, 784-point k-mesh for the density of states): 8 s on one H100 GPU.", "Together these used 2.1 vCPU-hours and 17 s of an H100."]}}